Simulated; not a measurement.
{"material": "Al₀.₅₆₂₅Ga₀.₄₃₇₅N/Al₀.₁₈₇₅Ga₀.₈₁₂₅N on GaN(10−10)", "family": "junctions of wurtzite nitrides and oxides", "design": {"substrate": "GaN", "face": "10-10", "first": "Al0.5625Ga0.4375N", "second": "Al0.1875Ga0.8125N"}, "junction": "Al₀.₅₆₂₅Ga₀.₄₃₇₅N/Al₀.₁₈₇₅Ga₀.₈₁₂₅N on GaN(10−10)", "substrate": "GaN", "face": "10-10", "method": "VASP. Each layer is strained to the substrate's lattice and relaxed in r²SCAN+rVV10. Its band edges are HSE06's, plus the shift that spin–orbit coupling gives the valence edge in r²SCAN. A superlattice of the two, relaxed in r²SCAN, lines them up. An alloy's conduction edge is the centre of its lowest unfolded valley.", "check_against_measurements": {"summary": "Against ten measured wurtzite junctions, all with GaN or ZnO as one side, changes in the barrier for holes were worse than predicting none. That comes from ScAlN on GaN, which missed a second-hand value (Jin et al., 2020, as quoted by Lonergan et al., 2026) by 0.79 eV. Our DFT code gives the same barrier within 0.01, and the cause is unchecked. Scandium was left out of these rules after that was seen. The other nine missed by 0.07 on average, where their measured barriers average only 0.11 and none is over 0.25, so they miss the bar too. Of four barriers for electrons, two came out at about half the measured value, and one at over twice it. Larger barriers are unchecked, and the gaps weren't scored.", "properties": {"barrier for electrons": {"bar": "missed, with only four measured junctions against the six needed, which were 0.18 eV off on barriers that average 0.33", "least_change_taken_as_resolved": "0.35 eV"}, "barrier for holes": {"bar": "missed, with an error in a change of 0.25 eV, or 0.09 without one junction with scandium, where predicting no change has 0.17 and the bar is half of that", "least_change_taken_as_resolved": "0.35 eV"}}, "failed": {"barrier for holes, counting one junction with scandium, which was then left out of the family": "an error in a change of 0.25 eV, against a bar of 0.09 and 0.17 for predicting no change"}}, "limits": "The atoms are at rest and the interfaces abrupt. Each layer is taken as coherent and uniform, whether or not it could be grown so. This method's gaps are mostly too small, by up to about 0.3 eV in cubic III–V compounds, 0.5 in cubic II–VI ones and 0.9 in ZnO, so it can close a narrow gap that is really open. An alloy's small cell can split its top valence bands without any strain, which lifts its valence edge. The small cell also mixes the valleys, so the conduction edge can lie 0.3 eV above the cell's lowest level, and is then uncertain by about 0.1.", "definition": "A barrier is the step in energy that a carrier meets in passing from the first layer into the second, as the mean of the superlattice's two interfaces. For electrons it is the second layer's conduction edge less the first's, and for holes the first layer's valence edge less the second's.", "barriers_eV": {"HSE06": {"electrons": -0.388, "holes": -0.225}, "HSE06 with spin–orbit coupling": {"electrons": -0.388, "holes": -0.226}}, "alignment_as_calculated": "of type I, with both carriers in the second layer, though its smaller barrier is near enough to zero for the method's error to change the type", "first_layer": {"material": "Al0.5625Ga0.4375N", "cell": "one special quasirandom structure of 32 atoms", "unstrained_a_by_Vegards_law_A": 3.137, "mean_strain_in_plane_percent": 1.89, "strain_along_growth_axis_percent": -1.1, "mean_tensile_stress_in_plane_GPa": 7.5, "mean_bond_lengths_A": {"Al–N": 1.909, "Ga–N": 1.96}, "band_gap_eV": {"HSE06": 4.117, "HSE06 with spin–orbit coupling": 4.117}, "HSE06_valleys_above_conduction_edge_eV": {"Γ": [0.0], "U": [1.51, 1.43, 1.51], "K": [1.95], "M": [2.57, 2.23, 2.56]}, "r2SCAN_splitting_of_top_two_valence_bands_by_strain_and_the_cells_low_symmetry_eV": 0.139, "structure_before_relaxing": {"cell_A": [[10.362, 0.0, 0.0], [0.0, 6.364, 0.0], [0.0, -3.182, 5.373]], "symbols": ["Al", "N", "Al", "N", "Ga", "N", "Al", "N", "Al", "N", "Ga", "N", "Ga", "N", "Al", "N", "Ga", "N", "Al", "N", "Al", "N", "Ga", "N", "Al", "N", "Ga", "N", "Al", "N", "Ga", "N"], "positions_A": [[1.295, 0.0, 1.791], [3.238, 0.0, 1.791], [3.886, 1.591, 0.895], [0.648, 1.591, 0.895], [1.295, -1.591, 4.477], [3.238, -1.591, 4.477], [3.886, 0.0, 3.582], [0.648, 0.0, 3.582], [1.295, 3.182, 1.791], [3.238, 3.182, 1.791], [3.886, 4.773, 0.895], [0.648, 4.773, 0.895], [1.295, 1.591, 4.477], [3.238, 1.591, 4.477], [3.886, 3.182, 3.582], [0.648, 3.182, 3.582], [6.476, 0.0, 1.791], [8.419, 0.0, 1.791], [9.067, 1.591, 0.895], [5.829, 1.591, 0.895], [6.476, -1.591, 4.477], [8.419, -1.591, 4.477], [9.067, 0.0, 3.582], [5.829, 0.0, 3.582], [6.476, 3.182, 1.791], [8.419, 3.182, 1.791], [9.067, 4.773, 0.895], [5.829, 4.773, 0.895], [6.476, 1.591, 4.477], [8.419, 1.591, 4.477], [9.067, 3.182, 3.582], [5.829, 3.182, 3.582]]}, "structure_after_relaxing": {"cell_A": [[10.362, 0.0, 0.0], [0.0, 6.364, 0.0], [0.0, -3.182, 5.374]], "symbols": ["Al", "N", "Al", "N", "Ga", "N", "Al", "N", "Al", "N", "Ga", "N", "Ga", "N", "Al", "N", "Ga", "N", "Al", "N", "Al", "N", "Ga", "N", "Al", "N", "Ga", "N", "Al", "N", "Ga", "N"], "positions_A": [[1.299, 0.01, 1.784], [3.228, 0.039, 1.798], [3.882, 1.594, 0.902], [0.634, 1.594, 0.942], [1.32, -1.591, 4.478], [3.307, -1.593, 4.463], [3.893, -0.001, 3.58], [0.669, -0.001, 3.56], [1.301, 3.174, 1.786], [3.223, 3.143, 1.801], [3.886, 4.77, 0.909], [0.698, 4.771, 0.947], [1.322, 1.594, 4.471], [3.296, 1.593, 4.425], [3.902, 3.183, 3.578], [0.66, 3.185, 3.558], [6.47, 0.009, 1.786], [8.439, 0.036, 1.756], [9.063, 1.597, 0.895], [5.797, 1.628, 0.892], [6.444, -1.59, 4.479], [8.373, -1.591, 4.507], [9.058, -0.002, 3.593], [5.812, -0.001, 3.628], [6.462, 3.173, 1.79], [8.38, 3.142, 1.757], [9.067, 4.765, 0.901], [5.861, 4.738, 0.896], [6.445, 1.59, 4.47], [8.36, 1.589, 4.467], [9.047, 3.182, 3.587], [5.832, 3.183, 3.591]]}}, "second_layer": {"material": "Al0.1875Ga0.8125N", "cell": "one special quasirandom structure of 32 atoms", "unstrained_a_by_Vegards_law_A": 3.167, "mean_strain_in_plane_percent": 0.62, "strain_along_growth_axis_percent": -0.4, "mean_tensile_stress_in_plane_GPa": 2.4, "mean_bond_lengths_A": {"Al–N": 1.901, "Ga–N": 1.951}, "band_gap_eV": {"HSE06": 3.503, "HSE06 with spin–orbit coupling": 3.503}, "HSE06_valleys_above_conduction_edge_eV": {"Γ": [0.0], "U": [1.94, 1.92, 1.94], "K": [2.7], "M": [2.94, 2.83, 2.94]}, "r2SCAN_splitting_of_top_two_valence_bands_by_strain_and_the_cells_low_symmetry_eV": 0.045, "structure_before_relaxing": {"cell_A": [[10.362, 0.0, 0.0], [0.0, 6.364, 0.0], [0.0, -3.182, 5.465]], "symbols": ["Al", "N", "Ga", "N", "Ga", "N", "Ga", "N", "Al", "N", "Ga", "N", "Ga", "N", "Al", "N", "Ga", "N", "Ga", "N", "Ga", "N", "Ga", "N", "Ga", "N", "Ga", "N", "Ga", "N", "Ga", "N"], "positions_A": [[1.295, 0.0, 1.822], [3.238, 0.0, 1.822], [3.886, 1.591, 0.911], [0.648, 1.591, 0.911], [1.295, -1.591, 4.554], [3.238, -1.591, 4.554], [3.886, 0.0, 3.643], [0.648, 0.0, 3.643], [1.295, 3.182, 1.822], [3.238, 3.182, 1.822], [3.886, 4.773, 0.911], [0.648, 4.773, 0.911], [1.295, 1.591, 4.554], [3.238, 1.591, 4.554], [3.886, 3.182, 3.643], [0.648, 3.182, 3.643], [6.476, 0.0, 1.822], [8.419, 0.0, 1.822], [9.067, 1.591, 0.911], [5.829, 1.591, 0.911], [6.476, -1.591, 4.554], [8.419, -1.591, 4.554], [9.067, 0.0, 3.643], [5.829, 0.0, 3.643], [6.476, 3.182, 1.822], [8.419, 3.182, 1.822], [9.067, 4.773, 0.911], [5.829, 4.773, 0.911], [6.476, 1.591, 4.554], [8.419, 1.591, 4.554], [9.067, 3.182, 3.643], [5.829, 3.182, 3.643]]}, "structure_after_relaxing": {"cell_A": [[10.362, 0.0, 0.0], [0.0, 6.364, 0.0], [0.0, -3.182, 5.463]], "symbols": ["Al", "N", "Ga", "N", "Ga", "N", "Ga", "N", "Al", "N", "Ga", "N", "Ga", "N", "Al", "N", "Ga", "N", "Ga", "N", "Ga", "N", "Ga", "N", "Ga", "N", "Ga", "N", "Ga", "N", "Ga", "N"], "positions_A": [[1.288, -0.0, 1.819], [3.183, -0.0, 1.817], [3.862, 1.591, 0.918], [0.695, 1.594, 0.954], [1.302, -1.594, 4.55], [3.261, -1.626, 4.528], [3.874, 0.0, 3.638], [0.672, 0.0, 3.609], [1.299, 3.182, 1.821], [3.204, 3.182, 1.857], [3.862, 4.773, 0.918], [0.695, 4.77, 0.954], [1.302, 1.594, 4.55], [3.261, 1.626, 4.528], [3.868, 3.182, 3.636], [0.668, 3.182, 3.606], [6.475, 0.0, 1.818], [8.43, -0.0, 1.813], [9.086, 1.593, 0.915], [5.82, 1.591, 0.918], [6.463, -1.598, 4.55], [8.427, -1.593, 4.551], [9.073, -0.0, 3.644], [5.83, 0.0, 3.645], [6.465, 3.182, 1.825], [8.421, 3.182, 1.816], [9.086, 4.771, 0.915], [5.82, 4.773, 0.918], [6.463, 1.598, 4.55], [8.427, 1.593, 4.551], [9.076, 3.182, 3.641], [5.772, 3.182, 3.644]]}}, "superlattice_before_relaxing": {"cell_A": [[10.362, 0.0, 0.0], [0.0, 6.364, 0.0], [0.0, 0.0, 21.674]], "symbols": ["Al", "N", "Al", "N", "Ga", "N", "Al", "N", "Al", "N", "Ga", "N", "Ga", "N", "Al", "N", "Ga", "N", "Al", "N", "Al", "N", "Ga", "N", "Al", "N", "Ga", "N", "Al", "N", "Ga", "N", "Al", "N", "Al", "N", "Ga", "N", "Al", "N", "Al", "N", "Ga", "N", "Ga", "N", "Al", "N", "Ga", "N", "Al", "N", "Al", "N", "Ga", "N", "Al", "N", "Ga", "N", "Al", "N", "Ga", "N", "Al", "N", "Ga", "N", "Ga", "N", "Ga", "N", "Al", "N", "Ga", "N", "Ga", "N", "Al", "N", "Ga", "N", "Ga", "N", "Ga", "N", "Ga", "N", "Ga", "N", "Ga", "N", "Ga", "N", "Ga", "N", "Al", "N", "Ga", "N", "Ga", "N", "Ga", "N", "Al", "N", "Ga", "N", "Ga", "N", "Al", "N", "Ga", "N", "Ga", "N", "Ga", "N", "Ga", "N", "Ga", "N", "Ga", "N", "Ga", "N", "Ga", "N"], "positions_A": [[1.299, 0.01, 1.784], [3.228, 0.039, 1.798], [3.882, 1.594, 0.902], [0.634, 1.594, 0.942], [1.32, 4.773, 4.478], [3.307, 4.771, 4.463], [3.893, 6.363, 3.58], [0.669, 6.363, 3.56], [1.301, 3.174, 1.786], [3.223, 3.143, 1.801], [3.886, 4.77, 0.909], [0.698, 4.771, 0.947], [1.322, 1.594, 4.471], [3.296, 1.593, 4.425], [3.902, 3.183, 3.578], [0.66, 3.185, 3.558], [6.47, 0.009, 1.786], [8.439, 0.036, 1.756], [9.063, 1.597, 0.895], [5.797, 1.628, 0.892], [6.444, 4.774, 4.479], [8.373, 4.773, 4.507], [9.058, 6.362, 3.593], [5.812, 6.363, 3.628], [6.462, 3.173, 1.79], [8.38, 3.142, 1.757], [9.067, 4.765, 0.901], [5.861, 4.738, 0.896], [6.445, 1.59, 4.47], [8.36, 1.589, 4.467], [9.047, 3.182, 3.587], [5.832, 3.183, 3.591], [1.299, 3.192, 7.157], [3.228, 3.221, 7.171], [3.882, 4.776, 6.276], [0.634, 4.776, 6.316], [1.32, 1.591, 9.851], [3.307, 1.589, 9.837], [3.893, 3.181, 8.953], [0.669, 3.181, 8.934], [1.301, 6.356, 7.159], [3.223, 6.325, 7.175], [3.886, 1.588, 6.283], [0.698, 1.589, 6.32], [1.322, 4.776, 9.844], [3.296, 4.775, 9.798], [3.902, 0.001, 8.951], [0.66, 0.003, 8.932], [6.47, 3.191, 7.159], [8.439, 3.218, 7.13], [9.063, 4.779, 6.269], [5.797, 4.81, 6.265], [6.444, 1.592, 9.852], [8.373, 1.591, 9.881], [9.058, 3.18, 8.966], [5.812, 3.181, 9.002], [6.462, 6.355, 7.164], [8.38, 6.324, 7.131], [9.067, 1.583, 6.275], [5.861, 1.556, 6.27], [6.445, 4.772, 9.844], [8.36, 4.771, 9.841], [9.047, 0.0, 8.96], [5.832, 0.001, 8.965], [1.288, -0.0, 12.566], [3.183, 6.364, 12.564], [3.862, 1.591, 11.665], [0.695, 1.594, 11.701], [1.302, 4.77, 15.297], [3.261, 4.738, 15.275], [3.874, -0.0, 14.385], [0.672, 0.0, 14.357], [1.299, 3.182, 12.568], [3.204, 3.182, 12.604], [3.862, 4.773, 11.665], [0.695, 4.77, 11.701], [1.302, 1.594, 15.297], [3.261, 1.626, 15.275], [3.868, 3.182, 14.383], [0.668, 3.182, 14.353], [6.475, -0.0, 12.565], [8.43, -0.0, 12.561], [9.086, 1.593, 11.662], [5.82, 1.591, 11.665], [6.463, 4.766, 15.297], [8.427, 4.771, 15.298], [9.073, 6.364, 14.391], [5.83, -0.0, 14.392], [6.465, 3.182, 12.572], [8.421, 3.182, 12.563], [9.086, 4.771, 11.662], [5.82, 4.773, 11.665], [6.463, 1.598, 15.297], [8.427, 1.593, 15.298], [9.076, 3.182, 14.388], [5.772, 3.182, 14.391], [1.288, 3.182, 18.029], [3.183, 3.182, 18.028], [3.862, 4.773, 17.129], [0.695, 4.776, 17.164], [1.302, 1.588, 20.76], [3.261, 1.556, 20.738], [3.874, 3.182, 19.848], [0.672, 3.182, 19.82], [1.299, -0.0, 18.032], [3.204, -0.0, 18.068], [3.862, 1.591, 17.129], [0.695, 1.588, 17.164], [1.302, 4.776, 20.76], [3.261, 4.808, 20.738], [3.868, 0.0, 19.846], [0.668, 0.0, 19.816], [6.475, 3.182, 18.028], [8.43, 3.182, 18.024], [9.086, 4.775, 17.125], [5.82, 4.773, 17.128], [6.463, 1.584, 20.76], [8.427, 1.589, 20.761], [9.073, 3.182, 19.854], [5.83, 3.182, 19.855], [6.465, 0.0, 18.035], [8.421, 0.0, 18.026], [9.086, 1.589, 17.125], [5.82, 1.591, 17.128], [6.463, 4.78, 20.76], [8.427, 4.775, 20.761], [9.076, 6.364, 19.852], [5.772, -0.0, 19.854]]}, "superlattice_after_relaxing": {"cell_A": [[10.362, 0.0, 0.0], [0.0, 6.364, 0.0], [0.0, 0.0, 21.674]], "symbols": ["Al", "N", "Al", "N", "Ga", "N", "Al", "N", "Al", "N", "Ga", "N", "Ga", "N", "Al", "N", "Ga", "N", "Al", "N", "Al", "N", "Ga", "N", "Al", "N", "Ga", "N", "Al", "N", "Ga", "N", "Al", "N", "Al", "N", "Ga", "N", "Al", "N", "Al", "N", "Ga", "N", "Ga", "N", "Al", "N", "Ga", "N", "Al", "N", "Al", "N", "Ga", "N", "Al", "N", "Ga", "N", "Al", "N", "Ga", "N", "Al", "N", "Ga", "N", "Ga", "N", "Ga", "N", "Al", "N", "Ga", "N", "Ga", "N", "Al", "N", "Ga", "N", "Ga", "N", "Ga", "N", "Ga", "N", "Ga", "N", "Ga", "N", "Ga", "N", "Ga", "N", "Al", "N", "Ga", "N", "Ga", "N", "Ga", "N", "Al", "N", "Ga", "N", "Ga", "N", "Al", "N", "Ga", "N", "Ga", "N", "Ga", "N", "Ga", "N", "Ga", "N", "Ga", "N", "Ga", "N", "Ga", "N"], "positions_A": [[1.295, 0.009, 1.778], [3.218, 0.039, 1.808], [3.865, 1.59, 0.91], [0.633, 1.594, 0.933], [1.312, 4.772, 4.475], [3.299, 4.77, 4.462], [3.886, 6.363, 3.585], [0.661, 6.363, 3.555], [1.297, 3.174, 1.778], [3.214, 3.144, 1.801], [3.871, 4.775, 0.91], [0.698, 4.772, 0.932], [1.313, 1.593, 4.469], [3.288, 1.594, 4.427], [3.894, 3.184, 3.577], [0.653, 3.184, 3.552], [6.464, 0.009, 1.802], [8.433, 0.037, 1.749], [9.071, 1.598, 0.896], [5.776, 1.629, 0.936], [6.437, 4.773, 4.484], [8.365, 4.773, 4.503], [9.051, 6.362, 3.59], [5.804, 6.363, 3.641], [6.457, 3.173, 1.807], [8.374, 3.143, 1.749], [9.073, 4.766, 0.896], [5.843, 4.737, 0.936], [6.438, 1.591, 4.477], [8.353, 1.59, 4.466], [9.04, 3.183, 3.583], [5.825, 3.183, 3.602], [1.291, 3.193, 7.162], [3.22, 3.225, 7.168], [3.874, 4.775, 6.272], [0.626, 4.776, 6.316], [1.315, 1.589, 9.854], [3.289, 1.59, 9.79], [3.887, 3.187, 8.947], [0.662, 3.184, 8.941], [1.293, 6.354, 7.163], [3.214, 6.321, 7.171], [3.878, 1.589, 6.285], [0.692, 1.589, 6.323], [1.316, 4.775, 9.861], [3.287, 4.773, 9.804], [3.895, -0.006, 8.945], [0.652, -0.002, 8.939], [6.464, 3.191, 7.16], [8.433, 3.222, 7.128], [9.057, 4.779, 6.263], [5.789, 4.808, 6.266], [6.44, 1.587, 9.834], [8.358, 1.591, 9.844], [9.054, 3.187, 8.965], [5.805, 3.183, 9.004], [6.454, 6.353, 7.16], [8.372, 6.321, 7.127], [9.06, 1.584, 6.275], [5.854, 1.556, 6.273], [6.44, 4.776, 9.841], [8.355, 4.772, 9.859], [9.042, -0.006, 8.956], [5.824, -0.002, 8.955], [1.291, 0.001, 12.571], [3.191, 6.365, 12.555], [3.877, 1.595, 11.659], [0.696, 1.594, 11.712], [1.311, 4.771, 15.299], [3.27, 4.738, 15.276], [3.88, 0.0, 14.381], [0.682, 0.0, 14.361], [1.302, 3.181, 12.576], [3.211, 3.181, 12.605], [3.877, 4.769, 11.667], [0.695, 4.77, 11.716], [1.312, 1.594, 15.298], [3.27, 1.626, 15.274], [3.877, 3.182, 14.383], [0.675, 3.182, 14.358], [6.479, 0.0, 12.548], [8.436, 0.001, 12.567], [9.078, 1.593, 11.659], [5.839, 1.588, 11.621], [6.469, 4.767, 15.29], [8.434, 4.771, 15.302], [9.081, 6.364, 14.393], [5.836, -0.0, 14.378], [6.468, 3.181, 12.553], [8.426, 3.181, 12.57], [9.078, 4.771, 11.666], [5.837, 4.775, 11.626], [6.47, 1.597, 15.289], [8.434, 1.593, 15.299], [9.082, 3.182, 14.392], [5.78, 3.182, 14.378], [1.297, 3.181, 18.026], [3.193, 3.179, 18.033], [3.871, 4.774, 17.134], [0.706, 4.776, 17.166], [1.308, 1.588, 20.758], [3.278, 1.553, 20.785], [3.879, 3.175, 19.857], [0.681, 3.179, 19.812], [1.308, 0.002, 18.029], [3.213, 0.004, 18.073], [3.872, 1.591, 17.129], [0.705, 1.589, 17.163], [1.308, 4.776, 20.744], [3.269, 4.81, 20.733], [3.875, 0.008, 19.853], [0.675, 0.003, 19.809], [6.482, 3.181, 18.026], [8.438, 3.179, 18.025], [9.094, 4.775, 17.131], [5.828, 4.774, 17.126], [6.467, 1.589, 20.778], [8.441, 1.589, 20.795], [9.078, 3.175, 19.855], [5.836, 3.179, 19.853], [6.472, 0.002, 18.038], [8.429, 0.003, 18.029], [9.095, 1.589, 17.124], [5.828, 1.59, 17.123], [6.466, 4.776, 20.763], [8.43, 4.775, 20.742], [9.08, 6.371, 19.855], [5.781, 0.004, 19.863]]}, "run_times": ["r²SCAN+rVV10 relaxation of a strained layer in VASP, 2 runs (32 atoms): 784 to 916 s each on 16 vCPUs (AMD EPYC).", "r²SCAN and HSE06 levels of a strained layer in VASP, 2 runs (32 atoms): 1,352 to 2,314 s each on 16 vCPUs (Intel Xeon).", "r²SCAN levels of a strained layer, without and with spin–orbit coupling, in VASP, 2 runs (32 atoms): 595 to 797 s each on 16 vCPUs (Intel Xeon).", "r²SCAN relaxation of the superlattice in VASP (128 atoms): 1,391 s on 60 vCPUs (Intel Xeon)."]}